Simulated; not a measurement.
{"reaction": "Zr(NMe2)4(OH2) → Zr(NMe2)4 + H2O", "what": "Loss of OH2 from aquatetrakis(dimethylamido)zirconium as a neutral molecule, in the gas", "ligands": {"NMe2": "dimethylamido", "OH2": "aqua"}, "about": "Each species is calculated as one uncharged molecule in vacuum, in its lowest form found, whatever its form in a real solid, liquid or vapour. Molecules are chosen to fill series, and some have never been made.", "series": ["Loss of OH2 from M(NMe2)4(OH2) as a neutral molecule, in the gas", "Loss of L from Zr(NMe2)4L as a neutral molecule, in the gas", "Loss of OH2 from Zr(OH2)Z4 as a neutral molecule, in the gas"], "method": {"program": "The DFT code, in Gaussian basis sets, with all electrons and scalar relativity (X2C).", "structures": "Shapes, conformers and spins were searched with the learned potential OrbMol-v2. The lowest few of each spin were then relaxed in PBE0-D3(BJ), which also gave the harmonic vibrations. That used x2c-TZVPPall on C and H, and the energies' basis on other atoms.", "energies": "Single points on those structures, each with a search for lower electronic states, in x2c-TZVPPall (quadruple zeta from K on) with added diffuse functions, and with no counterpoise correction. Open shells are unrestricted, and so is a singlet where that lowers it. Each species has the spin that is lowest in ωB97M-V, which is the main method. ωB97M(2) is a double hybrid.", "CCSD(T)": "On restricted Hartree–Fock orbitals, in x2c-TZVPPall, plus MP2's change on going to x2c-QZVPPall with added diffuse functions. Hf to Hg instead have cc-pwCVTZ-PP and cc-pwCVQZ-PP, with core potentials. The valence is correlated, with any shells just under it, and the rest is frozen. It isn't extrapolated to a complete basis.", "thermal_terms": "An ideal gas at 1 bar, of rigid rotors with PBE0-D3(BJ)'s unscaled harmonic vibrations. The entropy of modes under about 100 cm⁻¹ is damped by Grimme's formula. Only one conformer counts, so entropies and free energies of floppy molecules are rough. All the methods share these terms, and the spin–orbit shift.", "charges_and_bond_orders": "Intrinsic charges and spin populations come from the DFT code's own form of intrinsic atomic orbitals, and bond orders are Wiberg–Mayer indices in similar orbitals.", "spin_orbit_coupling": "Its shift is that of self-consistent two-component PBE0, in a triple-zeta basis with spin–orbit core potentials on heavy atoms. A light degenerate radical has its first-order lowering instead, and a free F, Cl or Br atom has its hydride's shift plus that lowering (an atom's from the DFT code's built-in PBE atom)."}, "check_against_measurements": "This reaction counts as unchecked, as the check had too few cases like it. On 25 measured binding enthalpies of neutral ligands (mostly CO on transition metals, and amines and ethers on group 13), ωB97M-V is off by a mean of 13 kJ/mol (12%), and misses the marks that were set beforehand.", "check_of_the_search": "Of 139 random reactions that were searched again, with 2.5 times the effort and other random starts, 0 of 263 species and 2 of 32 saddles came out over 4 kJ/mol lower. The largest fall in a barrier was 41 kJ/mol (13%). The reaction enthalpies moved by a mean of 0.1 kJ/mol (0.04%). That leaves out 1 whose repeat hadn't ended.", "products_less_reactants": {"enthalpy_at_298_K_kJ_per_mol": {"ωB97M-V": 31.9, "PBE0-D3(BJ)": 28.0, "r²SCAN-D4": 30.7, "ωB97M(2)": 29.8, "CCSD(T)": 30.3}, "agreement": "The 5 values agree on its sign. They span 4 kJ/mol, or 12% of ωB97M-V's.", "its_parts_kJ_per_mol": {"ωB97M-V electronic energy": 37.9, "spin–orbit shift": 0.0, "PBE0-D3(BJ) zero-point energy": -9.5, "heating to 298 K": 3.5}, "PBE0-D3(BJ)_entropy_at_298_K_J_per_mol_K": 141, "ωB97M-V_Gibbs_energy_at_1_bar_kJ_per_mol": {"298 K": -10, "500 K": -38, "700 K": -65}, "D3(BJ)_dispersion's_part_of_PBE0's_value_kJ_per_mol": 13.8}, "the_broken_bond_in_PBE0-D3(BJ)": {"ligand": "OH2", "distances_Å": {"Zr–O": 2.587}, "bond_order": 0.16, "relaxed_force_constant_N_per_m": 22, "ligand's_intrinsic_charge_e": 0.02, "ligand's_Bader_charge_e": -0.03, "electronic_energy_to_part_the_unrelaxed_fragments_kJ_per_mol": 56, "their_relaxation_afterwards_kJ_per_mol": {"the rest": -21, "the ligand": -1}}, "ceilings_on_the_rate": {"method": "A rough ceiling, as no path was searched: the equilibrium constant, times the rate at which the two products would rejoin if every collision of hard spheres 5 Å across did so, and at most kT/h. A barrier to rejoining, a change of spin or the need to line up makes the real rate lower, perhaps by powers of ten. It's the forward rate alone, in the high-pressure limit, so a small molecule at a reactor's pressure can be far slower, and a surface far faster. The rates aren't checked against measurements, and an error of 10 kJ/mol changes one 8-fold at 300 °C. The methods share their entropies, whose error can be tenfold too, and isn't in the spread.", "200 °C": "In every method it's at the cap that kT/h sets, 10^13.0 per s, so the energies don't limit it.", "300 °C": "In every method it's at the cap that kT/h sets, 10^13.1 per s, so the energies don't limit it.", "400 °C": "In every method it's at the cap that kT/h sets, 10^13.1 per s, so the energies don't limit it."}, "species": [{"species": "Zr(NMe2)4(OH2)", "name": "aquatetrakis(dimethylamido)zirconium", "formula": "C8H26N4OZr", "spin": "singlet", "starts_relaxed": {"by the learned potential": 56, "by DFT, until clearly higher": 4}, "in_PBE0-D3(BJ)": {"bonds_to_the_centre": [{"ligand": "NMe2", "count": 1, "distances_Å": {"Zr–N": 2.075}, "bond_order": 0.89, "relaxed_force_constant_N_per_m": 241, "ligand's_intrinsic_charge_e": -0.38}, {"ligand": "NMe2", "count": 1, "distances_Å": {"Zr–N": 2.101}, "bond_order": 0.81, "relaxed_force_constant_N_per_m": 176, "ligand's_intrinsic_charge_e": -0.37}, {"ligand": "NMe2", "count": 2, "distances_Å": {"Zr–N": 2.058}, "bond_order": 0.94, "relaxed_force_constant_N_per_m": 267, "ligand's_intrinsic_charge_e": -0.35}, {"ligand": "OH2", "count": 1, "distances_Å": {"Zr–O": 2.587}, "bond_order": 0.16, "relaxed_force_constant_N_per_m": 22, "ligand's_intrinsic_charge_e": 0.02}], "angles_degrees": {"N–Zr–N": [96, 102, 103, 115, 116, 120], "N–Zr–O": [72, 81, 85, 168]}, "centre's_charge_e": {"intrinsic": 1.42, "Bader": 2.43}, "dipole_moment_D": 1.4, "highest_filled_level_eV": -5.54, "orbital_gap_eV": 5.11, "zero_point_energy_kJ_per_mol": 917.2, "entropy_at_298_K_J_per_mol_K": 672, "strongest_harmonic_infrared_bands_[cm⁻¹,km/mol]": [[980, 344], [986, 223], [2956, 592], [2962, 345], [3472, 283]], "atoms_Å": "Zr 0.000 0.000 0.000; C -2.310 -0.602 1.967; N -1.700 -0.955 0.709; C -2.350 -2.087 0.106; H -2.297 -1.441 2.679; H -3.363 -0.303 1.844; H -1.780 0.231 2.434; H -1.858 -2.378 -0.826; H -3.409 -1.885 -0.126; H -2.337 -2.969 0.764; C 0.792 2.724 -1.328; N -0.245 1.982 -0.652; C -1.264 2.848 -0.111; H 1.560 2.050 -1.714; H 1.286 3.443 -0.656; H 0.401 3.302 -2.179; H -1.777 3.429 -0.894; H -2.027 2.269 0.418; H -0.850 3.576 0.603; C 2.831 -0.928 -0.826; N 1.412 -1.074 -1.043; C 1.135 -2.086 -2.031; H 3.352 -0.619 -1.745; H 3.031 -0.177 -0.059; H 3.293 -1.872 -0.498; H 1.605 -1.848 -2.997; H 0.063 -2.176 -2.214; H 1.512 -3.072 -1.722; C 1.408 1.703 2.321; N 0.984 0.462 1.739; C 1.338 -0.673 2.554; H 1.130 2.541 1.681; H 2.500 1.737 2.464; H 0.955 1.869 3.311; H 1.005 -1.609 2.091; H 0.877 -0.626 3.552; H 2.426 -0.754 2.698; O -1.368 -0.056 -2.195; H -2.289 -0.194 -1.960; H -1.189 0.891 -2.019"}}, {"species": "Zr(NMe2)4", "name": "tetrakis(dimethylamido)zirconium (TDMAZ)", "formula": "C8H24N4Zr", "spin": "singlet", "starts_relaxed": {"by the learned potential": 32, "by DFT, until clearly higher": 2}, "in_PBE0-D3(BJ)": {"bonds_to_the_centre": [{"ligand": "NMe2", "count": 4, "distances_Å": {"Zr–N": 2.047}, "bond_order": 0.94, "relaxed_force_constant_N_per_m": 269, "ligand's_intrinsic_charge_e": -0.34}], "angles_degrees": {"N–Zr–N": [108, 109, 110, 111]}, "centre's_charge_e": {"intrinsic": 1.39, "Bader": 2.39}, "dipole_moment_D": 0.2, "highest_filled_level_eV": -5.68, "orbital_gap_eV": 5.37, "zero_point_energy_kJ_per_mol": 851.0, "entropy_at_298_K_J_per_mol_K": 625, "strongest_harmonic_infrared_bands_[cm⁻¹,km/mol]": [[541, 218], [984, 569], [1287, 212], [2960, 1021], [2992, 412]], "atoms_Å": "Zr 0.000 0.000 0.000; C -2.975 0.766 -0.880; N -1.595 0.504 -1.180; C -1.305 0.581 -2.590; H -3.282 1.771 -1.206; H -3.647 0.049 -1.376; H -3.153 0.695 0.195; H -1.902 -0.133 -3.176; H -0.250 0.349 -2.787; H -1.496 1.584 -3.000; C 2.268 -2.052 -0.642; N 0.865 -1.734 -0.676; C 0.091 -2.760 -1.329; H 2.686 -2.181 -1.652; H 2.837 -1.256 -0.154; H 2.462 -2.985 -0.092; H -0.968 -2.485 -1.364; H 0.164 -3.724 -0.803; H 0.422 -2.931 -2.364; C 2.409 1.508 1.038; N 1.392 1.513 0.017; C 1.496 2.656 -0.850; H 2.286 0.649 1.708; H 2.371 2.412 1.664; H 3.422 1.449 0.613; H 0.708 2.642 -1.607; H 1.401 3.602 -0.295; H 2.463 2.687 -1.374; C -1.067 0.834 2.648; N -0.641 -0.333 1.916; C -0.687 -1.531 2.709; H -0.995 1.735 2.028; H -2.113 0.753 2.982; H -0.451 1.009 3.543; H -0.350 -2.388 2.124; H -0.043 -1.458 3.599; H -1.704 -1.745 3.067"}}, {"species": "H2O", "name": "water", "formula": "H2O", "smiles": "O", "spin": "singlet"}], "run_times": ["search over shapes, conformers and spins, with the learned potential OrbMol-v2, 3 runs (3 to 40 atoms): 13 to 1,059 s each on 4 vCPUs (AMD EPYC).", "PBE0-D3(BJ) relaxations and vibrations, in the DFT code, 2 runs (37 to 40 atoms): 526 to 1,444 s each on 16 vCPUs (AMD EPYC).", "single points in four functionals, with PBE0's charges and bond orders, in the DFT code, 2 runs (37 to 40 atoms): 180 to 385 s each on 16 vCPUs (AMD EPYC).", "PBE0-D3(BJ) relaxations and vibrations, in the DFT code (3 atoms): 7 s on 4 vCPUs (AMD EPYC).", "single points in four functionals, with PBE0's charges and bond orders, in the DFT code (3 atoms): 13 s on 4 vCPUs (AMD EPYC).", "PBE0 single points without and with spin–orbit coupling, in the DFT code, 2 runs (37 to 40 atoms): 14 to 48 s each on 16 vCPUs (AMD EPYC).", "CCSD(T) in a triple-zeta basis, and MP2 in a quadruple-zeta one, in the DFT code, 2 runs (37 to 40 atoms): 71 to 147 s each on one H200.", "PBE0 single points without and with spin–orbit coupling, in the DFT code (3 atoms): 3 s on 4 vCPUs (AMD EPYC).", "CCSD(T) in a triple-zeta basis, and MP2 in a quadruple-zeta one, in the DFT code (3 atoms): 3 s on 4 vCPUs (AMD EPYC).", "PBE0-D3(BJ) single points of the two unrelaxed fragments, in the DFT code (37 atoms): 43 s on 16 vCPUs (AMD EPYC)."]}